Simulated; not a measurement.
{"formula": "Y2Zn5Al", "space_group": "Cmcm", "property": "relaxed structure and formation energy", "method": {"name": "r²SCAN", "program": "dft", "known_error": "On alloys and other crystals with few anions or none in our tests, it missed measured formation enthalpies by 0.05 eV per atom and volumes by 1.5% on average. Its competing phases and elements may have used any of our builds. Put on one zero, their energies agreed within 0.13 meV per atom in nine of ten, but about one magnetic run in fifty ended in another state."}, "notes": ["A learned potential took the relaxation's first steps, and DFT finished it. No distortion of lower symmetry was looked for, except any that an order of spins or orbitals brings, so the crystal may be unstable against one.", "The hull is built from a list of measured and predicted phases of these elements, in the same method. Most of those were relaxed by a learned potential and then loosely by DFT, which in a few left the potential's cell as it was.", "In our tests the cohesive energies of 22 transition metals missed by 0.4 eV per atom on average, and a compound carries its elements' errors in proportion.", "The states at the Fermi level are averaged over about 0.1 eV.", "A label such as Y1 counts that element's sites, in the structure's order.", "The formation energy is relative to hcp Y (ferromagnetic in r²SCAN, unlike the real metal; the moments lower that metal by about 40 meV per Y atom), hcp Zn and fcc Al.", "Our list of phases has no other structure of this formula, so none was compared."], "values": {"formation_energy_eV_per_atom": -0.42, "energy_above_hull_meV_per_atom": 14, "cohesive_energy_eV_per_atom": 2.82, "band_gap_eV": 0.0, "states_at_fermi_level_per_eV_per_atom": 0.52, "unenhanced_sommerfeld_coefficient_mJ_per_K2_per_mol_of_atoms": 1.21, "density_g_per_cm3": 5.89, "volume_Å3_per_atom": 18.75, "magnetic_order": "none", "dimensions_of_bonding": 3, "is_polar": false, "nearest_neighbours_Å": {"Zn–Al": 2.49, "Zn–Zn": 2.5, "Y–Zn": 3.05}, "neighbours": {"Y1": "10 Zn (2 at 3.12, 4 at 3.20 and 4 at 3.48 Å) and 4 Al at 3.20 Å", "Y2": "13 Zn at 3.05 to 3.37 Å and 2 Al at 3.15 Å", "Zn1": "1 Al at 2.49 Å, 6 Zn (2 at 2.50 and 4 at 2.83 Å) and 5 Y (1 at 3.11 and 4 at 3.48 Å)", "Zn2": "6 Zn at 2.50 to 2.83 Å and 4 Y (2 at 3.05, 1 at 3.12 and 1 at 3.17 Å)", "Zn3": "4 Zn (3 at 2.50 and 1 at 2.69 Å), 1 Al at 2.52 Å and 5 Y (2 at 3.06, 2 at 3.20 and 1 at 3.37 Å)", "Al": "3 Zn (1 at 2.49 and 2 at 2.52 Å) and 6 Y (2 at 3.15 and 4 at 3.20 Å)"}, "shortest_distances_of_other_pairs_Å": {"Y–Y": 3.86}, "lowest_mixture_of_other_formulas": [{"formula": "YZn3", "space_group": "Pnma", "share_of_atoms": 0.5, "formation_energy_eV_per_atom": -0.407, "structure_is_from": "the Materials Project"}, {"formula": "YZn2Al2", "space_group": "I4/mmm", "share_of_atoms": 0.312, "formation_energy_eV_per_atom": -0.467, "structure_is_by_analogy": true}, {"formula": "YZn2", "space_group": "Imma", "share_of_atoms": 0.188, "formation_energy_eV_per_atom": -0.453, "structure_is_by_analogy": true}], "energy_above_that_mixture_meV_per_atom": 14}, "structure": {"cell": {"a": 4.296, "b": 15.812, "c": 8.832}, "sites": [["Y", "4a", 0, 0, 0], ["Y", "4c", 0, 0.2005, 0.25], ["Zn", "4c", 0, 0.3975, 0.25], ["Zn", "8f", 0, 0.1879, 0.6077], ["Zn", "8f", 0, 0.3508, 0.5202], ["Al", "4c", 0, 0.5549, 0.25]], "relaxed_in": "r²SCAN", "before_relaxation": {"source": "a calculated one from the Alexandria database", "space_group": "Cmcm", "cell": {"a": 4.329, "b": 15.947, "c": 8.908}, "sites": [["Y", "4a", 0, 0, 0], ["Y", "4c", 0, 0.1998, 0.25], ["Zn", "4c", 0, 0.3977, 0.25], ["Zn", "8f", 0, 0.1887, 0.6068], ["Zn", "8f", 0, 0.3518, 0.5219], ["Al", "4c", 0, 0.5542, 0.25]]}}, "notes_on_the_results": {"notes": ["The relaxed crystal is itself among the listed phases, one from Alexandria.", "No lower state came from starting with parallel or opposed spins."]}, "run_times": {"relaxation_and_ground_state": ["The learned potential PET-MAD, first guess at the structure, which DFT may not use (16 atoms): 13 s on 4 vCPUs (AMD EPYC).", "r²SCAN single point, 3 runs (16 atoms): from 14 s (120 k-points, light settings) to 39 s (40 k-points, spin-polarised) on 4 vCPUs (AMD EPYC), summing to 78 s.", "r²SCAN single point, 9 runs: from 9 s (16 atoms, 120 k-points, spin-polarised, light settings) to 24 s (32 atoms, 72 k-points, spin-polarised, light settings) on 16 vCPUs (AMD EPYC), summing to 2.3 min.", "r²SCAN relaxation, 2 runs (16 atoms): 12 s (144 k-points, 4 steps) and 15 s (288 k-points, 3 steps) on 16 vCPUs (AMD EPYC).", "r²SCAN single point with band energies (16 atoms, 160 k-points, bands at 166 k-points): 19 s on 16 vCPUs (AMD EPYC).", "Together these used 55 vCPU-minutes."]}}